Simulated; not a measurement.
{"material": "amorphous HfO₂", "defect": "interstitial Zn", "method": "These results are calculated by density functional theory, in the hybrid HSE06 unless a key names another functional. The film is modelled by 6 periodic cells, with no surface, which were chosen from 12 for a low energy and a wide gap. First the learned potential PET-MAD-S 1.6 quenched them from the melt at about 70 K/ps, with springs to keep hot anions from pairing. r²SCAN then aged each by keeping whichever of over 100 local disturbances lowered it, and r²SCAN+rVV10 relaxed it to zero stress. Plain r²SCAN then relaxed its atoms once more. Each site is a random hollow of a cell. The film only relaxes about the defect, and isn't melted or annealed with it, so an impurity that was there during growth may be bonded otherwise. The search can move the defect by a bond or more, and to another place at each charge. Our plane-wave PAW DFT code relaxed each charge at fixed volume and spin, first in r²SCAN (500 eV) from distorted starts and from the neighbouring charges' structures, and then in HSE06 (450 eV) from the best of those, at Γ. Spin–orbit coupling and zero-point motion are left out. Charged cells have Kumagai and Oba's correction, and vertical levels that of Gake et al., both in our own code, with the film's dielectric constants from perturbation theory in r²SCAN, at Γ in one to three of its cells.", "known_error": "In our tests, mostly on vacancies, H and main-group guests in oxides and nitrides, a site's thermodynamic level in HSE06 moved by 0.05 eV in VASP at the same structures (root mean square), by 0.2 in a cell four times as large, and by 0.2 with 60% more starts, which moved a mean of six sites by 0.1. Most hardly moved, and a few by 1 eV or more. Those starts moved HSE06's vertical levels by 0.4 eV, and formation energies in both HSE06 and r²SCAN by 0.2, apart from two sites in Si₃N₄. Where we compared them, HSE06's gaps of such cells lay from about 1.5 eV under measured ones (SiO₂ and AlN) to about 1 over (Nb₂O₅), so whether a level near an edge is in a real film's gap isn't settled.", "check_against_measurements": "In HSE06, eleven vertical levels in amorphous oxides were 0.9 eV from measured absorption, photoemission and detrapping energies (root mean square), which misses our bar of 0.6, though an absorption also has the attraction that these leave out. The error in a change was 1.2 eV, against 2.1 for predicting none. HSE06's thermodynamic levels in two silicate glasses failed against redox potentials in melts: under 80% of pairs were in order, and changes were worse than predicting none. A melt compensates each charge and these cells don't, and the errors follow the defect's charge, by about 1 eV for each unit.", "definitions": "A level is the Fermi level at which two relaxed charges are equal in energy, whatever barrier lies between them. A vertical level keeps the atoms of its first charge, and has no attraction between electron and hole. Each method's edges are its own highest filled and lowest empty levels of the same cell with nothing added. They can be tail states, and they and the film's own traps can lie on the miscoordinated atoms that a fast quench leaves. U is the level at which a charge gains an electron less that at which it loses one. It is given only at sites where every carrier is on or beside the defect, and the spin on the Zn changes in both steps with no bond between anions made or broken, so its mean needn't be the difference of the mean levels. A carrier counts as spread if under about half of it lies in a sphere of 15 atoms' volume. So small a cell can't hold a shallow, hydrogen-like state. A state with no unpaired electron is spin-restricted. Each method has its own state of each charge, which is the lowest that it found, except that one with a spread carrier has to be 0.7 eV lower to count, and one with a carrier trapped elsewhere 0.5 eV. Charges that weren't tried can be lower, as the film itself can trap further carriers. A bond is any contact within 0.45 Å of the covalent radii's sum that no third atom bridges at over 80°. Formation energies have the Fermi level at the method's own valence edge, and exchange atoms with hcp Zn. They leave out what the glass itself gained, where undoing the defect shows a gain. If the Zn held all the change, its formal valence would be the charge. An atom's spin or share is that in its Voronoi cell.", "charges_tried": ["+2", "+1", "0"], "site": "5 of 6", "place_angstrom": [8.13, 3.48, 3.04], "the_host_cells_atoms_by_number_of_bonds_in_r2scan": {"Hf": {"5": 1, "6": 17, "7": 16, "8": 1, "9": 1}, "O": {"2": 2, "3": 48, "4": 22}}, "structure_before_relaxing_made_from_the_r2scan_host": {"lattice_angstrom": [[11.121, 0.202, -0.323], [0.203, 11.042, -0.149], [-0.323, -0.149, 10.817]], "positions_angstrom": {"Hf1": [4.98, 5.27, 3.17], "Hf2": [10.66, 5.91, 9.07], "Hf3": [10.78, 9.32, 4.62], "Hf4": [8.72, 0.39, 9.89], "Hf5": [2.32, 7.56, 9.04], "Hf6": [1.1, 0.61, 3.82], "Hf7": [5.89, 2.84, 9.09], "Hf8": [9.4, 3.11, 7.99], "Hf9": [2.0, 3.44, 8.98], "Hf10": [10.93, 4.09, 4.29], "Hf11": [3.6, 10.79, 1.56], "Hf12": [7.27, 9.58, 3.83], "Hf13": [7.41, 6.51, 8.43], "Hf14": [3.95, 2.83, 0.96], "Hf15": [3.06, 3.45, 5.33], "Hf16": [5.07, 8.08, 0.46], "Hf17": [4.77, 7.04, 6.09], "Hf18": [9.9, 5.91, 1.85], "Hf19": [1.32, 6.04, 6.31], "Hf20": [1.15, 1.34, 0.29], "Hf21": [9.69, 2.65, 1.61], "Hf22": [2.74, 8.35, 3.7], "Hf23": [10.43, 8.99, 8.41], "Hf24": [6.66, 0.23, 1.15], "Hf25": [2.11, 5.66, 0.87], "Hf26": [8.87, 1.4, 5.24], "Hf27": [3.83, 10.67, 5.91], "Hf28": [0.79, 0.04, 7.75], "Hf29": [7.2, 9.42, 6.94], "Hf30": [5.41, 1.33, 4.02], "Hf31": [8.52, 8.48, 0.38], "Hf32": [6.93, 5.32, 0.62], "Hf33": [4.43, 10.72, 9.2], "Hf34": [6.43, 3.91, 5.71], "Hf35": [0.59, 8.79, 1.26], "Hf36": [8.18, 6.65, 5.09], "O37": [8.67, 4.35, 1.07], "O38": [10.14, 7.97, 1.64], "O39": [5.57, 1.1, 10.1], "O40": [9.6, 5.77, 3.84], "O41": [1.12, 7.64, 5.08], "O42": [0.56, 7.69, 10.29], "O43": [5.56, 6.47, 1.66], "O44": [5.19, 10.17, 0.38], "O45": [9.01, 8.42, 4.2], "O46": [1.25, 2.38, 4.8], "O47": [3.94, 3.25, 9.78], "O48": [5.96, 7.8, 7.59], "O49": [0.91, 9.47, 3.23], "O50": [6.46, 4.76, 9.46], "O51": [1.7, 5.43, 9.55], "O52": [2.92, 0.15, 7.9], "O53": [0.31, 6.98, 7.92], "O54": [10.58, -0.02, 9.11], "O55": [3.12, 10.57, 3.61], "O56": [3.07, 6.75, 7.3], "O57": [9.07, 7.45, 9.44], "O58": [3.5, 6.95, 0.02], "O59": [9.49, 2.67, 3.74], "O60": [3.82, 1.52, 5.39], "O61": [0.0, 3.83, 8.78], "O62": [4.81, 3.33, 3.99], "O63": [5.56, 10.47, 4.6], "O64": [1.73, 7.18, 2.15], "O65": [0.06, 5.55, 0.54], "O66": [4.97, 1.23, 2.02], "O67": [7.13, 9.21, 1.81], "O68": [4.55, 5.03, 5.66], "O69": [10.21, 1.58, 6.78], "O70": [8.44, 3.38, 6.28], "O71": [6.57, 8.01, 5.03], "O72": [6.51, 7.24, 10.26], "O73": [10.36, 2.31, -0.39], "O74": [5.53, 10.49, 7.42], "O75": [10.8, 5.14, 6.0], "O76": [7.87, 2.03, 8.84], "O77": [2.0, 3.34, 0.27], "O78": [7.16, 0.42, 3.14], "O79": [8.53, 7.67, 6.91], "O80": [7.39, 10.06, 10.35], "O81": [1.75, 4.89, 4.66], "O82": [3.7, 8.69, 5.56], "O83": [8.36, -1.0, 8.35], "O84": [6.99, 5.67, 6.59], "O85": [2.42, 1.56, 2.18], "O86": [3.38, 4.58, 2.01], "O87": [4.05, 6.82, 4.01], "O88": [1.18, 1.61, 9.02], "O89": [6.84, 5.29, 4.09], "O90": [5.77, 3.83, 1.31], "O91": [3.92, 8.78, 2.04], "O92": [2.39, 3.99, 7.09], "O93": [8.87, 5.04, 8.53], "O94": [8.27, 1.39, 0.86], "O95": [10.12, 9.84, -0.04], "O96": [8.08, 10.58, 5.48], "O97": [11.11, 1.24, 1.8], "O98": [1.44, 9.28, 8.47], "O99": [1.82, 10.35, 0.72], "O100": [5.49, 3.0, 7.24], "O101": [10.67, 9.74, 6.53], "O102": [1.69, 10.79, 5.66], "O103": [6.91, 2.06, 5.01], "O104": [10.45, 11.26, 4.11], "O105": [3.31, 0.96, -0.1], "O106": [8.13, 6.72, 1.45], "O107": [3.96, 8.71, 9.39], "O108": [11.02, 4.19, 2.27], "Zn109": [8.13, 3.48, 3.04]}}, "gap_in_hse06_ev": 5.72, "gap_in_r2scan_ev": 4.56, "levels": [{"charges": "+2/+1", "above_valence_edge_in_hse06_ev": 4.47, "below_conduction_edge_in_hse06_ev": 1.25, "above_valence_edge_in_r2scan_ev": 3.63}, {"charges": "+1/0", "above_valence_edge_in_hse06_ev": 3.38, "below_conduction_edge_in_hse06_ev": 2.34, "above_valence_edge_in_r2scan_ev": 2.57}, {"charges": "+2/0", "above_valence_edge_in_hse06_ev": 3.92, "below_conduction_edge_in_hse06_ev": 1.79, "above_valence_edge_in_r2scan_ev": 3.1}], "vertical_levels": [{"from_charge": "+1", "to_charge": "+2", "above_valence_edge_in_hse06_ev": 2.29, "below_conduction_edge_in_hse06_ev": 3.42}, {"from_charge": "+1", "to_charge": "0", "above_valence_edge_in_hse06_ev": 4.59, "below_conduction_edge_in_hse06_ev": 1.13}, {"from_charge": "0", "to_charge": "+1", "above_valence_edge_in_hse06_ev": 2.11, "below_conduction_edge_in_hse06_ev": 3.61}], "u_by_charge_in_hse06_ev": {"+1": -1.09}, "states_in_hse06": [{"charge": "+2", "unpaired_electrons": 0, "lowest_of_the_charges_tried_at_fermi_levels": "below 3.92 eV", "formation_energy_in_r2scan_ev": -4.02, "correction_included_in_hse06_ev": 0.68, "bonds_of_the_added_Zn": "O at 1.98, O at 2.04, O at 2.06, O at 2.08, O at 2.23 Å", "unpaired_electrons_tried_in_either_method": [0], "starts": {"HSE06": 2, "r²SCAN": 8}, "largest_force_ev_per_angstrom": 0.028, "relaxed_positions_of_atoms_that_moved_over_0.15_angstrom": {"Hf7": [5.9, 2.8, 9.24], "Hf14": [3.8, 2.86, 1.2], "Hf20": [1.19, 1.25, 0.15], "Hf21": [9.84, 2.68, 1.42], "Hf34": [6.44, 3.9, 5.99], "O37": [8.54, 4.32, 1.39], "O47": [3.99, 3.26, 9.98], "O59": [9.35, 2.75, 3.68], "O60": [3.92, 1.58, 5.5], "O62": [4.21, 3.18, 3.54], "O68": [4.59, 4.84, 5.47], "O70": [8.35, 3.22, 6.35], "O86": [3.38, 4.77, 1.84], "O90": [5.91, 3.85, 1.65], "O95": [10.17, 9.77, -0.17], "O96": [8.01, 10.71, 5.52], "O100": [5.5, 2.92, 7.39], "O103": [6.79, 2.48, 4.58], "Zn109": [7.61, 3.68, 3.09]}}, {"charge": "+1", "unpaired_electrons": 1, "carriers": "on or beside the defect", "formation_energy_in_r2scan_ev": -0.4, "correction_included_in_hse06_ev": 0.27, "bonds_of_the_added_Zn": "O at 1.96, O at 2.04, O at 2.16 Å", "atoms_with_most_spin": [{"atom": "Zn109", "spin": 0.44}, {"atom": "O37", "spin": 0.1, "from_the_added_atom_angstrom": 2.8, "bonds": "Hf at 2.06, Hf at 2.08, Hf at 2.13 Å"}], "unpaired_electrons_tried_in_either_method": [1], "starts": {"HSE06": 1, "r²SCAN": 16}, "largest_force_ev_per_angstrom": 0.039, "relaxed_positions_of_atoms_that_moved_over_0.15_angstrom": {"Hf7": [5.89, 2.84, 9.36], "Hf8": [9.41, 3.05, 8.14], "Hf21": [9.71, 2.7, 1.44], "Hf34": [6.42, 3.9, 6.06], "O37": [8.8, 4.44, 0.77], "O40": [9.48, 5.7, 3.78], "O47": [3.85, 3.11, 9.7], "O62": [4.49, 3.29, 3.69], "O70": [8.37, 3.26, 6.44], "O75": [10.74, 5.26, 5.9], "O86": [3.51, 4.64, 1.82], "O90": [5.89, 3.6, 0.72], "O100": [5.52, 2.93, 7.45], "O103": [6.89, 2.39, 4.76], "Zn109": [7.71, 3.73, 3.27]}}, {"charge": "0", "unpaired_electrons": 0, "carriers": "on or beside the defect", "lowest_of_the_charges_tried_at_fermi_levels": "above 3.92 eV", "formation_energy_in_r2scan_ev": 2.17, "bonds_of_the_added_Zn": "O at 2.05, O at 2.21, O at 2.29, Hf at 2.79, Hf at 3.00 Å", "unpaired_electrons_tried_in_either_method": [0, 2], "starts": {"HSE06": 1, "r²SCAN": 21}, "largest_force_ev_per_angstrom": 0.019, "relaxed_positions_of_atoms_that_moved_over_0.15_angstrom": {"Hf7": [5.89, 2.83, 9.3], "Hf8": [9.39, 3.06, 8.18], "Hf21": [9.63, 2.75, 1.41], "Hf34": [6.44, 3.93, 6.01], "O37": [8.97, 4.51, 0.47], "O47": [3.83, 3.07, 9.62], "O59": [9.49, 2.74, 3.89], "O62": [4.62, 3.35, 3.81], "O65": [0.18, 5.63, 0.59], "O70": [8.35, 3.25, 6.48], "O86": [3.57, 4.58, 1.84], "O90": [5.88, 3.55, 0.59], "O95": [10.07, 9.89, 0.15], "O100": [5.5, 2.94, 7.38], "O103": [6.95, 2.38, 4.75], "Zn109": [7.7, 3.8, 3.13]}}]}